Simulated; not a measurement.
{"formula": "BaLa2PtO5", "space_group": "P4/mbm", "property": "band gap under pressure", "method": {"name": "r²SCAN, from cells of slightly less and more volume with the shape and atoms relaxed, at 0 K", "program": "dft", "known_error": "In our tests of r²SCAN on nine mostly stiff crystals without moments, the gap's dE/d ln V was on average 1.0 eV from the measured one and its dE/dP 7 meV per GPa, though a soft crystal's error per GPa can be many times that."}, "notes": ["The slopes leave out spin–orbit coupling, which can change them.", "The remaining notes are on the crystal's structure and ground state.", "In our tests on compounds of Rh, Ir, Pd, Pt or Au with oxygen or a halogen, the gap in r²SCAN was typically 30 to 50% narrower than HSE06's, which may itself be too wide.", "With spin–orbit coupling a gap in r²SCAN is usually too narrow, so it needn't be nearer the real one than the gap without."], "structure": {"cell": {"a": 6.908, "c": 5.945}, "sites": [["Ba", "2a", 0, 0, 0], ["La", "4h", 0.1753, 0.6753, 0.5], ["Pt", "2d", 0, 0.5, 0], ["O", "2b", 0, 0, 0.5], ["O", "8k", 0.3586, 0.8586, 0.2464]], "relaxed_in": "r²SCAN", "starting_structure": "a measured one from the Crystallography Open Database"}, "values": {"gap_slope_with_pressure_meV_per_GPa": 10.0, "gap_slope_with_log_volume_eV": -1.25, "least_direct_gap_slope_with_log_volume_eV": -1.91, "hydrostatic_bulk_modulus_GPa": 125}, "ground_state": {"method": "r²SCAN", "program": "dft", "energy_above_hull_meV_per_atom": 0, "band_gap_eV": 2.71, "band_gap_with_spin_orbit_eV": 2.57, "magnetic_order": "none"}, "notes_on_the_results": {"notes": ["With 2% less and more volume (steps of 0.02 in ln V), and the shape and atoms relaxed, the pressure changes by +2.60 and −2.39 GPa, which is a bulk modulus of 125 GPa. Each 1% of volume changes a by 0.35% and c by 0.30%.", "The r²SCAN gap changes by +25 meV when squeezed and by −24 meV when stretched, so dE/d ln V is −1.25 eV and dE/dP is 10.0 meV per GPa.", "The least direct gap changes by +38 meV when squeezed and by −38 meV when stretched, so its dE/d ln V is −1.91 eV and its dE/dP is 15.3 meV per GPa."]}, "run_times": {"this_property": ["r²SCAN relaxation in a fixed cell, 5 runs (18 atoms, 128 k-points): from 8 s (1 step) to 15 s (5 steps) on 16 vCPUs (AMD EPYC), summing to 54 s.", "r²SCAN single point with band energies, 3 runs (18 atoms, 36 k-points, bands at 31 k-points): 14 to 17 s each on 4 vCPUs (AMD EPYC), summing to 46 s.", "Together these used 17 vCPU-minutes."]}}